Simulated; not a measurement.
{"formula": "Sc2Sn5", "space_group": "Pmmn", "property": "Bader charges", "method": {"name": "r²SCAN, with Bader's analysis of the density", "program": "our DFT code", "known_error": "In our tests on over 100 crystals, our DFT code's and VASP's mean charges of an element differed by 0.01 e in the median, and by about 0.3 e at most, in perchlorates, where our DFT code's match a calculation with all the electrons."}, "notes": ["Sites are numbered by element in the order of the structure's list, and are given only where an element's atoms differ by 0.05 e or more.", "A Bader charge is not an oxidation state: in a salt it's usually smaller, and in an alloy it also counts how the atoms share the space.", "Our own script averages the atoms' charges, and gives any maximum of the density on a bond between two like atoms of a non-metal or metalloid to those atoms.", "Electrons between the atoms, as in an electride, count as an atom's unless the density has a maximum there.", "The values leave out spin–orbit coupling.", "The remaining notes are on the crystal's structure and ground state.", "r²SCAN puts grey tin, the reference for Sn, about 0.1 eV per atom too far below white tin, the metal (against the real difference in Mehl et al., arXiv:2010.07168). So a metal's formation energy can be about 0.1 eV too high for each Sn atom, as our fit to measured intermetallics also finds, with a wide scatter. That changes its energy above the hull only where elemental Sn is a competing phase."], "structure": {"origin_choice": 2, "cell": {"a": 4.273, "b": 4.274, "c": 18.534}, "sites": [["Sc", "2a", 0.25, 0.25, 0.1279], ["Sc", "2b", 0.25, 0.75, 0.2988], ["Sn", "2a", 0.25, 0.25, 0.4211], ["Sn", "2a", 0.25, 0.25, 0.5794], ["Sn", "2a", 0.25, 0.25, 0.8447], ["Sn", "2b", 0.25, 0.75, 0.7356], ["Sn", "2b", 0.25, 0.75, 0.9994]], "relaxed_in": "r²SCAN", "starting_structure": "a calculated one from the Open Quantum Materials Database"}, "values": {"mean_charges_e": {"Sc": 1.43, "Sn": -0.57}, "charges_of_unlike_sites_e": {"Sn1": -0.26, "Sn2": -0.27, "Sn3": -0.89, "Sn4": -0.94, "Sn5": -0.51}, "mean_basin_volumes_Å3": {"Sc": 13.0, "Sn": 28.6}}, "ground_state": {"method": "r²SCAN", "program": "our DFT code", "energy_above_hull_meV_per_atom": 14, "magnetic_order": "none"}, "run_times": {"this_property": ["Our DFT code, r²SCAN single point with Bader charges (14 atoms, 256 k-points): 17 s on 16 vCPUs (AMD EPYC)."]}}